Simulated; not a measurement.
{"formula": "BiCdO2Cl", "space_group": "P2_1/m", "property": "an insulator's optical gap, which is its quasiparticle gap less the exciton's binding", "method": {"name": "G₀W₀ with the Bethe–Salpeter equation, starting from the crystal as relaxed in r²SCAN+rVV10", "program": "dft", "as_run": ["Optical gap by G₀W₀ and the Bethe–Salpeter equation, in the DFT code, from r²SCAN's states on its structure from r²SCAN+rVV10. Spin–orbit coupling, phonons and the ions' screening are left out."], "by_quantity": ["optical gap: G₀W₀ and the Bethe–Salpeter equation, for the lowest exciton, which may be dark or indirect"], "in_general": "The lowest singlet exciton's binding energy is taken off G₀W₀'s gap from r²SCAN, which copper can make 1 eV too low. Spin–orbit coupling, phonons and the ions' screening are left out. The result missed 45 measured optical gaps above 3 eV by 0.4 eV on average, against HSE06's 0.8. It was 0.3 eV too high in d⁰ and f⁰ oxides under 5 eV, probably partly because our basis is incomplete, and averaged 0.3 too low above 5 eV. The DFT code calculates the quasiparticle levels and solves the equation. Our own scripts extrapolate both in k-points and basis, subtract the binding from the gap, and use the Wannier–Mott formula for an exciton that is too wide.", "caveats": ["No parameter was fitted to measurement, but r²SCAN is G₀W₀'s usual start here because it came nearest to measured gaps in tests, which may have included this crystal."]}, "notes": ["Optical gap by G₀W₀ and the Bethe–Salpeter equation, in the DFT code, from r²SCAN's states on its structure from r²SCAN+rVV10. Spin–orbit coupling, phonons and the ions' screening are left out."], "caution": "Some of these results are doubtful; see the notes after them.", "values": {"optical_gap_by_G₀W₀_and_the_Bethe–Salpeter_equation_in_eV": 4.29, "energy_of_the_lowest_direct_exciton_by_G₀W₀_and_the_Bethe–Salpeter_equation_in_eV": 4.36, "excess_of_the_least_direct_gap_over_the_band_gap_by_G₀W₀_before_the_exciton_in_eV": 0.07, "binding_energy_of_the_exciton_that_the_optical_gap_counts_in_eV": 0.37, "band_gap_by_G₀W₀_before_the_exciton_in_eV": 4.66, "is_found_to_have_a_dark_or_weak_lowest_exciton_with_no_bright_line_within_0.4_eV_(counted_as_no_if_its_brightness_isn't_calculated)": false}, "structure": {"cell": {"a": 6.035, "b": 4.132, "c": 7.586, "beta": 101.66}, "sites": [["Bi", "2e", 0.193, 0.25, 0.406], ["Cd", "2e", 0.1616, 0.25, 0.9083], ["O", "2e", 0.956, 0.25, 0.5921], ["O", "2e", 0.9876, 0.25, 0.1467], ["Cl", "2e", 0.5448, 0.25, 0.8171]], "relaxed_in": "r²SCAN+rVV10", "starting_structure": "a measured one from the Crystallography Open Database"}, "notes_on_the_results": {"notes": ["Band gap by G₀W₀: 4.66 eV, indirect, from a point near k = (0.15, 0, 0.25) to the zone-boundary point k = (0, 0, 0.5). At their nearest, the two edges' k-points lie 0.24 Å⁻¹ apart. The least direct gap is 4.73 eV, at the zone-boundary point k = (0, 0, 0.5). Here k is in the reciprocal axes of the conventional cell.", "On r²SCAN's bands, all moved by one shift, the equation binds the lowest singlet exciton by 0.38 eV below the least direct gap, with an electronic permittivity of 4.08 in the random-phase approximation, after numerical corrections to the 0.43 and 0.38 eV that meshes of 64 and 168 k-points give. On G₀W₀'s own levels, by a run on a coarse mesh, that becomes 0.37 eV.", "Whether the lowest singlet is bright is not settled, since a finer mesh or more bands may change the order of the lowest levels.", "Optical gap: 4.29 eV, with a numerical error of about 0.08 eV. The binding energy is taken off the band gap, which lies a little under the least direct one."], "on_the_method": {"uncertainty_of_the_calculation": {"optical gap": "0.08 eV"}}}, "run_times": {"this_calculation": ["G₀W₀@r²SCAN quasiparticle energies with their ground state, 5 runs (10 atoms): from 9 s (4 k-points, 475 bands, 100 eV screening cutoff) to 36 s (4 k-points, 954 bands, 165 eV screening cutoff) on 4 vCPUs, summing to 1.9 min.", "G₀W₀@r²SCAN quasiparticle energies with their ground state (10 atoms, 4 k-points, 1,826 bands, 260 eV screening cutoff): 29 s on 16 vCPUs (AMD EPYC).", "r²SCAN+rVV10 single point with band energies (10 atoms, 48 k-points, bands at 10 k-points): 8 s on 4 vCPUs (Intel Xeon).", "r²SCAN single point, 2 runs (10 atoms): 11 s (48 k-points) and 17 s (200 k-points) on 4 vCPUs.", "r²SCAN single point with band energies, 2 runs (10 atoms): 5 s (48 k-points, bands at 121 k-points) and 6 s (200 k-points, bands at 53 k-points) on 16 vCPUs (AMD EPYC).", "r²SCAN single point with band energies, 4 runs (10 atoms): from 6 s (48 k-points, bands at 1 k-point) to 18 s (200 k-points, bands at 22 k-points) on 4 vCPUs (Intel Xeon), summing to 47 s.", "r²SCAN DFPT permittivity and Born charges with their ground state (10 atoms, 60 k-points, 144-point k-mesh for the field's response in a reduced basis, 384-point k-mesh for the sum of the electric susceptibility): 1.9 min on 16 vCPUs (Intel Xeon).", "BSE@r²SCAN singlet and triplet excitons with their ground state and RPA screening, 5 runs (10 atoms): from 33 s (36 k-points, 11 valence and 4 conduction bands, 149 empty bands in the screening, 50 eV screening cutoff) to 8.7 min (168 k-points, 11 valence and 4 conduction bands, 149 empty bands in the screening, 50 eV screening cutoff) on 16 vCPUs (Intel Xeon), summing to 15 min.", "BSE@G₀W₀@r²SCAN singlet exciton with its quasiparticle energies and ground state (10 atoms, 64 k-points, 11 valence and 4 conduction bands, 421 empty bands in the screening, 100 eV screening cutoff): 13 min on 16 vCPUs (Intel Xeon).", "r²SCAN+SOC single point with band energies (10 atoms, 48 k-points, with a search for the band edges over many further k-points): 8 s on 16 vCPUs (AMD EPYC).", "Together these used 8.4 vCPU-hours."]}}